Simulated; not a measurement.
{"subject": "Segregation of Ti in place of Co to the coincidence interface of B20 CoSi(001) with O-terminated α-quartz SiO2(0001)", "series": ["Guests in place of Co at the coincidence interface of B20 CoSi(001) with O-terminated α-quartz SiO2(0001), in which the guest changes", "Ti in place of Co at the interfaces of CoSi (B20), in which the other material or the faces that meet changes"], "method": "Plane-wave PAW r²SCAN, at a cutoff of 540 eV, with no spin–orbit coupling, zero-point energy or entropy. The periodic cell has 281 sites and one guest for every 1.54 nm² of the interface, 8.8 Å from its images. Its size is fixed, and its second interface, whose atoms are held, is 11.4 Å away across the CoSi. The learned potential PET-MAD proposed forms at the interface from 94 starts. r²SCAN relaxed 7 of those forms, mostly the likeliest to be lowest. The perfect crystal, in a cell of 128 sites, was searched likewise. Throughout, the perfect crystal included, the guest replaces one Co atom. It may prefer another sort of site, which isn't compared here. A guest beside a vacancy wasn't tried, and a large one may lie lower there. Nor was it tried on the sites of the SiO2 or inside that, where it may lie lower. Relaxations ran to 0.015 eV/Å, looser than the program's default, on 3 k-points with a Gaussian smearing of 0.25 eV. Each energy is a single point on 18 k-points, at a smearing of 0.15 eV, with a search for lower electronic states, extrapolated to no smearing. In those the program solves a few k-points and interpolates to the rest, which isn't its default, and the search's trials take a coarser mesh. The other cells' meshes are about as dense. The other methods are such single points on r²SCAN's lowest structures, scaled to their own volume of CoSi: PBEsol (510 eV, lengths × 1.0007) and RPBE (510 eV, lengths × 1.0174). Neighbours are an element's atoms up to 1.25 times as far as its nearest. A segregation energy is a form's energy less that of the guest's lowest form in the perfect crystal, so a negative one means that the interface binds it. The perfect crystal's lowest form was also relaxed in r²SCAN in a cell of 432 sites. That changes its lowest energy by -0.12 eV in r²SCAN, and the segregation energies count from there. PBEsol and RPBE take r²SCAN's change. Whether the guest would dissolve or precipitate isn't tested.", "known_errors": "In our tests on 6 cases at interfaces, twice the area moved the lowest segregation energy by 0.04 eV on average (8% of the mean size, and at most 0.11 eV), and the change in the work of separation by 0.07 eV on average (8% of the mean size, and at most 0.18 eV). Harder searches on other potentials found a form over 0.05 eV lower, in the bulk or at the interface, in none of 20 random cases, and on the faces in 4 of 20. None of those tests had a compound wire or SiO2. ", "lab_check": "Too few measurements could be compared to pass or fail our segregation energies at interfaces. Against the only one, a loosely measured enthalpy at Al's interface with Al₂O₃, r²SCAN bound the guest too weakly, by 57% of the measured size.", "clean_interface": {"method": "r²SCAN", "surface_cells_of_wire_and_partner": [8, 7], "angle_between_their_shortest_lattice_vectors_deg": 0.0, "wire_strain_percent": 0, "partner_principal_strains_percent": [2.9, 1.8], "wire_thickness_A": 11.4, "partner_thickness_A": 11.0, "wire_atoms_in_a_full_layer": 32, "wire_atoms_added_at_the_interface": 2, "wires_outer_layers": [{"atoms": 34, "spacing_from_the_partners_first_layer_A": 1.99}], "pairs_across_the_interface": {"Co-O": {"shortest_A": 1.89, "within_2.3_A": {"pairs_per_nm2": 2.6, "mean_A": 2.13}}, "Co-Si": {"shortest_A": 3.05}, "Si-O": {"shortest_A": 1.63, "within_2.12_A": {"pairs_per_nm2": 9.1, "mean_A": 1.69}}, "Si-Si": {"shortest_A": 2.9}}, "work_of_separation_J_m2": 4.88, "parted_face": "The faces keep the interface's own arrangement or number of atoms, so they aren't both perfect.", "work_of_adhesion_against_a_perfect_face_J_m2": 4.32, "work_of_parting_one_layer_within_the_wire_J_m2": 3.19, "bonds_that_the_partners_bare_face_formed_A": {"O-O": [1.45, 1.45, 1.46, 1.61]}, "partner": "Every layer of it has distorted, by 0.24 to 0.76 Å.", "doubts": ["Some of these results are doubtful; see the notes after them."], "found_by": "learned potentials' searches over translations and the number of the wire's formula units, with the lowest forms relaxed in r²SCAN. The orientation and termination were chosen, and the interface was kept sharp.", "antisites": "The clean interface already has Si on a site of the crystal's Co (0.2 Å from the plane) and Co on a site of the crystal's Si (1.7 Å from the plane). Sites here are named by their atoms in the clean cell. So a guest or vacancy in such an atom's place is really on the other sublattice, and its binding includes that antisite's removal, while the other element in its place restores the crystal's order.", "notes_on_the_results": {"doubts": ["It has an electronic state 2.21 eV a cell below the one in which it was relaxed."]}}, "doubts": ["Some of these results are doubtful; see the notes after them."], "in_the_perfect_crystal": [{"form": "in place of Co", "r²SCAN": {"site_without_the_guest": {"neighbours": "7 Si at a mean 2.35 Å and 6 Co at a mean 2.70 Å", "Voronoi_volume_A3": 10.5}, "guest_to_neighbours_A": {"Si": [2.38, 2.46, 2.46, 2.46, 2.56, 2.56, 2.56], "Co": [2.63, 2.63, 2.63, 2.66, 2.66, 2.66]}, "guest_Voronoi_volume_A3": 11.5, "largest_move_of_the_host_A": 0.16, "guest_Bader_charge_e": 1.26, "guest_Hirshfeld_moment_muB": 0.55}, "PBEsol": {"guest_Hirshfeld_moment_muB": 0.0}, "RPBE": {"guest_Hirshfeld_moment_muB": 0.0}}], "at_the_interface": [{"form": "in place of Co, 1.3 Å from the plane", "such_places_per_nm2": 0.65, "r²SCAN": {"site_without_the_guest": {"neighbours": "1 O at a mean 2.20 Å, 4 Si at a mean 2.36 Å and 6 Co at a mean 2.77 Å", "Voronoi_volume_A3": 12.3}, "guest_off_that_site_A": 0.41, "guest_to_neighbours_A": {"O": [2.01], "Co": [2.42, 2.5, 2.78, 2.84, 2.93, 2.99], "Si": [2.54, 2.55, 2.83, 2.99]}, "guest_Voronoi_volume_A3": 14.4, "largest_move_of_the_host_A": 0.8, "guest_Bader_charge_e": 1.5, "guest_Hirshfeld_moment_muB": 0.22, "segregation_energy_eV": -2.59}, "PBEsol": {"guest_Hirshfeld_moment_muB": 0.03}, "RPBE": {"guest_Hirshfeld_moment_muB": 0.09}}, {"form": "in place of Co, 0.6 Å from the plane", "such_places_per_nm2": 0.65, "r²SCAN": {"site_without_the_guest": {"neighbours": "4 Si at a mean 2.32 Å and 6 Co at a mean 2.74 Å", "Voronoi_volume_A3": 13.3}, "guest_off_that_site_A": 0.94, "guest_to_neighbours_A": {"O": [2.15, 2.28], "Co": [2.53, 2.7, 3.14], "Si": [2.59, 2.61, 2.67, 2.78, 2.78]}, "guest_Voronoi_volume_A3": 14.9, "largest_move_of_the_host_A": 0.89, "guest_Bader_charge_e": 1.48, "guest_Hirshfeld_moment_muB": 0.38, "segregation_energy_eV": -2.54}}, {"form": "off its site, 0.7 Å from the plane, towards the SiO2, with one Co site left empty 2.6 Å away", "such_places_per_nm2": 0.65, "r²SCAN": {"site_without_the_guest": {"neighbours": "1 O at a mean 1.89 Å, 5 Si at a mean 2.34 Å and 3 Co at a mean 2.66 Å", "Voronoi_volume_A3": 11.0}, "guest_off_that_site_A": 2.63, "guest_to_neighbours_A": {"O": [1.79, 2.19, 2.22]}, "guest_Voronoi_volume_A3": 12.5, "largest_move_of_the_host_A": 0.95, "guest_Bader_charge_e": 1.8, "guest_Hirshfeld_moment_muB": 0.19, "segregation_energy_eV": -2.48}}, {"form": "in place of Co, 1.1 Å from the plane (the roomiest site)", "such_places_per_nm2": 0.65, "r²SCAN": {"site_without_the_guest": {"neighbours": "1 O at a mean 2.23 Å, 4 Si at a mean 2.35 Å and 4 Co at a mean 2.75 Å", "Voronoi_volume_A3": 13.8}, "guest_off_that_site_A": 0.35, "guest_to_neighbours_A": {"O": [2.08], "Si": [2.54, 2.57, 2.72, 2.8, 2.85], "Co": [2.6, 2.64, 2.79, 2.91]}, "guest_Voronoi_volume_A3": 15.7, "largest_move_of_the_host_A": 0.62, "guest_Bader_charge_e": 1.47, "guest_Hirshfeld_moment_muB": 0.0, "segregation_energy_eV": -2.47}}, {"form": "off its site, 0.2 Å from the plane, towards the SiO2, with one Co site left empty 2.3 Å away", "such_places_per_nm2": 0.65, "r²SCAN": {"site_without_the_guest": {"neighbours": "5 Si at a mean 2.26 Å and 5 Co at a mean 2.64 Å", "Voronoi_volume_A3": 12.4}, "guest_off_that_site_A": 2.27, "guest_to_neighbours_A": {"O": [2.0], "Si": [2.53, 2.54, 2.77, 2.95], "Co": [2.59, 2.62]}, "guest_Voronoi_volume_A3": 15.6, "largest_move_of_the_host_A": 1.3, "guest_Bader_charge_e": 1.49, "guest_Hirshfeld_moment_muB": 0.79, "segregation_energy_eV": -2.33}}, {"form": "in place of Co, 0.7 Å from the plane", "such_places_per_nm2": 0.65, "r²SCAN": {"site_without_the_guest": {"neighbours": "5 Si at a mean 2.37 Å and 3 Co at a mean 2.47 Å", "Voronoi_volume_A3": 13.2}, "guest_off_that_site_A": 0.92, "guest_to_neighbours_A": {"O": [1.86], "Co": [2.39, 2.54]}, "guest_Voronoi_volume_A3": 14.7, "largest_move_of_the_host_A": 2.14, "guest_Bader_charge_e": 1.64, "guest_Hirshfeld_moment_muB": 0.05, "segregation_energy_eV": -1.64}}, {"form": "in place of Co, 1.9 Å from the plane (the tightest site)", "such_places_per_nm2": 0.65, "r²SCAN": {"site_without_the_guest": {"neighbours": "7 Si at a mean 2.34 Å, 5 Co at a mean 2.67 Å and 2 O at a mean 3.33 Å", "Voronoi_volume_A3": 10.4}, "guest_off_that_site_A": 0.34, "guest_to_neighbours_A": {"Si": [2.36, 2.4, 2.51, 2.52, 2.57, 2.58, 2.65], "Co": [2.48, 2.53, 2.64, 2.81, 2.81]}, "guest_Voronoi_volume_A3": 11.9, "largest_move_of_the_host_A": 0.5, "guest_Bader_charge_e": 1.2, "guest_Hirshfeld_moment_muB": 0.12, "segregation_energy_eV": -0.38}}], "lowest_form": {"segregation_energy_eV": {"r²SCAN": -2.59, "PBEsol": -3.46, "RPBE": -2.77}, "agreement": "The methods agree on the sign. In r²SCAN, PBEsol and RPBE the interface binds the guest. They span 0.87 eV, or 25% of the largest."}, "cohesion": {"method": "The cell is parted between its two materials by 13 Å of vacuum, with a dipole correction, and relaxed. The change in the work of separation is the guest's energy on the faces less that in its lowest form at the interface (Rice and Wang's measure), so a positive one strengthens it and a negative one embrittles it. This is ideal brittle parting, with no plasticity, and it matters only as far as the guest gathers there. r²SCAN relaxed 4 of the potential's forms on the faces. The two materials stay joined at the cell's second interface.", "lab_check": "This sort missed its lab check, of the sign of a guest's effect on adhesion. With the guest in the lowest form that counted on either face, r²SCAN (in some cases r²SCAN+rVV10) had the right sign in 12 of 13 cases where it lowers a measured adhesion, and in 6 of 11 where it raises one (3 of 11 before we found values on oxides' faces unsound, and stopped counting them). With the guest kept on the wire's face those were 9 of 13 and 9 of 11. Most of the measurements are loose, and a bare face can be far more reactive than a real one.", "doubts": ["The bare oxygen-rich face is far more reactive than a real one, and the lowest way of pairing its oxygens wasn't searched for.", "Some of these results are doubtful; see the notes after them."], "with_the_guest_on_the_face_of_the_wire": {"form": "in place of Co, 1.2 Å beneath the outermost plane of the face of CoSi, though open to the vacuum", "r²SCAN": {"site_without_the_guest": {"neighbours": "5 Si at a mean 2.43 Å and 4 Co at a mean 2.71 Å"}, "guest_to_neighbours_A": {"Si": [2.5, 2.58, 2.6, 2.67, 2.71], "Co": [2.53, 2.6, 2.95, 3.1]}, "largest_move_of_the_host_A": 1.2, "guest_Bader_charge_e": 1.35, "guest_Hirshfeld_moment_muB": 0.0, "change_in_work_function_eV": 0.04}, "PBEsol": {"guest_Hirshfeld_moment_muB": 0.02}, "RPBE": {"guest_Hirshfeld_moment_muB": 0.01}, "on_another_form": "In PBEsol and RPBE the change is that of another of r²SCAN's forms there, which lies lower in those methods."}, "with_the_guest_on_the_face_of_the_other_material": "No value is given. That parting may be the easier one.", "notes_on_the_results": {"doubts": ["In r²SCAN, PBEsol and RPBE, on the faces, the cell without the guest is magnetic, and the guest can change its moments.", "The clean CoSi parts more easily within itself, so this isn't where the joint would break, and its own atoms may also gain by staying on the other face.", "So its faces are metastable, and the value of a guest that disturbs them is unsure by up to about 1.7 eV."]}}, "structure": {"about": "The lowest form at the interface, relaxed in r²SCAN, in Å, from the guest outwards. The interface is normal to z.", "cell": [[8.764, 0.0, 0.0], [-4.382, 17.529, 0.0], [0.449, 0.479, 22.386]], "atoms": "Ti 0.00 0.00 0.00; O 0.47 0.34 1.92; Co 2.09 -1.11 -0.50; Co 1.91 1.50 -0.59; Si -1.25 0.17 -2.20; Si 2.20 0.33 1.26; Co -0.39 -1.91 -1.97; Si -1.18 -2.55 0.35; Co -2.55 -1.07 -0.64; Co -0.32 2.30 -1.78; Co 0.98 0.18 -2.81; Si -2.66 1.28 -0.52; Si -0.67 3.16 0.47; O -0.94 2.47 1.97; Si -0.22 1.43 2.98; Co 0.79 -3.31 -0.47; O -1.25 -2.58 2.01; Si 1.82 -2.01 -2.66; Si 3.17 0.20 -2.09; O 2.81 0.26 2.76; Si 1.85 2.43 -2.69; Co 1.25 3.91 -0.41; Co 4.10 0.46 -0.16; O -1.17 0.59 3.97; Si -2.56 -1.95 -2.83; Co -2.48 3.50 -0.78; Si -0.33 -1.13 -4.21; Co -3.42 0.23 -2.90; Si -2.52 2.46 -2.82; Co -1.22 1.15 -4.20; O 0.86 2.25 3.84; Si 4.22 -1.58 0.62; O 0.68 -2.41 3.83; Si 3.37 3.11 0.18; Co 3.11 -3.39 -0.03; Si -0.37 -3.40 3.10; Si -1.10 -4.10 -2.06; Si -3.42 -3.38 -0.58; Co 4.09 -2.02 -2.03; Si 1.84 -4.44 1.45; O 0.40 -4.56 2.27; Si -1.02 4.62 -1.98; Si 1.03 1.06 -4.97; Si 3.89 -0.77 3.39; Co 0.99 -4.24 -2.94; Si -0.35 3.25 -4.18; O 4.49 -1.73 2.25; Co 3.15 1.13 -4.16; Si -0.34 -5.37 0.00; Si -2.39 0.09 4.90; Co -1.21 -3.27 -4.20; O -3.72 0.14 4.01; Co 1.03 4.53 -2.94; Co 1.90 -1.10 -5.08; Co -4.65 2.40 -1.88; Si 1.51 5.20 1.39; Si 3.17 -4.20 -2.08; Co -1.15 5.54 0.18; O 3.17 -1.68 4.50; Co -2.49 -1.08 -5.10; Si 1.76 -2.25 5.03; Co 1.91 -5.54 -0.65; Si 1.95 2.55 4.99; Si 4.04 -1.12 -4.20; O -4.77 3.20 1.72; Co -2.47 -5.42 -0.84; O -2.17 -1.42 5.45; O -1.26 -4.17 4.19; O 2.29 4.89 2.81; Si 1.01 -3.33 -5.05; Si -3.36 1.07 -5.03; Co 3.12 -3.26 -4.17; O 2.75 -4.75 2.80; O 0.08 5.87 1.96; O 3.33 3.03 4.29; O 2.27 1.20 5.79; O 1.19 -1.21 6.13; Co 1.92 3.32 -5.08; Co -3.43 4.58 -2.93; Si -1.18 0.23 -6.39; Si -3.50 5.49 -0.50; Co -2.46 3.32 -5.11; Co -0.27 -2.03 -6.36; Co -0.28 -6.37 -2.07; Co -0.25 2.38 -6.32; O -2.64 1.05 6.15; Si 4.16 -5.45 0.13; Si -3.34 -3.33 -5.04; O -1.29 5.39 4.15; Si -0.36 -5.51 -4.28; Co -1.18 5.47 -4.18; Si 1.66 0.16 6.87; Co -0.26 6.76 -2.06; O -2.70 3.62 5.46; O 2.07 -3.68 5.69; Si -4.72 3.24 -4.19; Si 3.22 0.24 -6.40; O 1.40 3.73 5.96; Si -5.10 4.04 3.08; O -3.86 4.97 3.55; Si 1.87 -6.37 -2.86; Co 0.98 0.22 -7.18; Si -2.51 -4.91 4.86; Si -0.56 6.55 3.32; Co 5.32 -4.20 -2.92; Si -2.54 -6.36 -2.91; Si -5.55 4.56 -2.04; Si -2.77 5.06 4.75; Si 1.04 5.44 -5.07; Si -2.70 -2.44 6.60; Si 1.89 6.77 -2.82; Co -1.15 -7.49 0.12; O 0.36 0.84 7.54; Si -2.78 2.57 6.68; Si 3.85 -5.90 3.07; Si 1.84 -1.94 -7.24; Co 1.90 -5.45 -5.14; Si 1.00 -7.67 -0.57; O -3.08 -3.89 5.98; Si -0.17 7.77 -0.09; Si -2.51 6.78 -2.89; Co 4.09 -2.02 -6.33; Si -1.18 -4.15 -6.50; O 4.21 -6.43 1.55; Co 4.07 -6.42 -1.97; Si 1.88 2.44 -7.22; Co -2.49 -5.48 -5.13; Si -2.55 -1.99 -7.26; Co -3.43 0.20 -7.24; Si -1.15 4.63 -6.47; Co 1.96 7.77 -0.78; Si 4.04 -5.53 -4.25; Si -2.54 2.45 -7.26; O -1.47 -7.69 1.99; Co -2.49 7.68 -0.74; Si -3.32 5.45 -5.06; Co -5.81 5.73 -0.19; Co -4.64 2.39 -6.35; O -1.49 2.81 7.61; O 5.14 -5.26 3.76; O -1.50 -2.60 7.69; O -1.68 7.59 2.80; Si 3.22 -4.16 -6.45; Co 3.15 -7.79 0.21; Si 1.65 -4.93 6.62; O 0.58 7.33 4.11; O 2.81 -0.17 7.96; Co -4.62 6.83 -2.07; O 0.67 -7.66 3.65; Co 0.96 -4.22 -7.37; O 1.41 -6.24 5.72; Co -1.19 1.11 -8.45; Si -2.31 8.17 1.41; O -2.02 -6.29 5.54; Si 1.81 5.10 6.74; Si -0.32 -1.04 -8.59; O 0.28 -4.55 7.37; Si -0.48 1.88 8.45; Co 0.99 4.60 -7.28; O 2.34 6.19 5.67; O 3.23 -7.08 3.98; Si -0.33 7.62 -4.27; Si -1.13 -8.49 -2.08; Co -1.20 -7.67 -4.25; O 4.72 -1.90 7.30; Co -5.60 5.50 -4.22; O -4.18 2.70 7.48; Si -0.51 -8.50 2.93; Si 1.83 -7.45 4.74; Co -3.40 -4.17 -7.24; Co -0.25 -6.39 -6.40; O -3.12 6.22 5.82; Si -4.71 7.77 0.17; Co 1.01 -8.58 -2.94; Co 3.22 1.12 -8.47; O -4.00 7.99 1.88; Si -0.44 -3.57 8.42; Si -0.33 3.17 -8.59; Si 1.94 7.57 4.95; Co -3.38 4.60 -7.33; Si 1.04 -7.72 -5.08; Co 3.17 -7.67 -4.22; Co -0.26 6.75 -6.41; Co -1.10 -3.22 -8.67; Si 3.22 -8.54 -2.08; O 0.52 5.71 7.50; Co 1.93 7.66 -5.18; Si 5.49 -7.66 -0.68; Si 3.97 -1.14 8.51; Co 1.88 -0.97 -9.30; Co -2.46 7.67 -5.14; O 0.53 2.95 9.10; O 0.66 -2.65 9.19; O -1.32 0.95 9.46; Co -2.47 -0.95 -9.23; Co 3.08 -3.29 -8.50; O 3.01 4.82 7.77; Si 1.09 1.16 -9.52; Si -5.52 4.62 -6.46; Si 4.07 -1.19 -8.70; O 2.84 -5.19 7.67; Si 1.87 -6.33 -7.33; Co 4.11 -6.39 -6.39; Si -4.70 7.64 -4.27; Si -2.55 -6.35 -7.29; O -3.67 -0.31 9.30; Co 1.90 3.35 -9.26; Si 0.99 -3.05 -9.63; Si -3.36 1.17 -9.53; Si 1.84 6.80 -7.35; O 3.25 -2.23 9.48; Co -1.14 5.47 -8.65; Co -2.47 3.34 -9.42; Si -0.32 -5.52 -8.71; Si -2.49 6.83 -7.34; Co -4.62 6.74 -6.39; Si -2.76 7.57 6.63; Si -4.69 3.24 -8.75; Si -4.78 3.79 8.54; Co 5.37 -8.60 -2.95; O -1.22 -4.51 9.48; Si -2.52 0.27 10.27; O -5.61 8.05 4.00; O 3.10 3.06 9.68; O -2.34 8.73 5.59; Si 1.85 -2.45 10.26; O -1.49 7.40 7.61; Si 5.42 -7.73 -5.09; O 1.63 8.72 6.03; Si -0.40 6.59 8.49; O -3.50 4.57 9.10; Si -1.15 -8.54 -6.50; Si 1.60 3.06 10.30; O -1.32 -7.46 7.78; Co -2.46 -5.29 -9.31; Si 4.06 -5.44 -8.68; Si -2.54 -2.86 -10.34; Si 4.00 -6.03 8.39; O 4.90 -6.83 7.32; O -1.15 5.66 9.54; Si 3.23 -8.53 -6.48; O 1.09 -1.79 -11.00; Si 0.77 5.14 -9.98; O 0.90 1.27 -11.17; Co 1.93 -5.50 -9.65; Co 0.99 -8.57 -7.30; O -1.84 -0.95 11.15; Si -2.65 -4.63 10.21; O 4.94 -4.97 9.18; Co -5.53 5.49 -8.52; Si -0.35 7.63 -8.68; Co -1.22 -7.66 -8.59; Si -3.32 5.61 -9.58; Si -2.41 4.94 10.26; O -4.09 7.98 7.44; Si 6.28 -7.35 6.67; O -3.69 0.84 -11.12; O -2.98 -3.21 10.93; O 1.38 -4.14 -10.98; O -1.87 3.71 11.12; Co 3.26 -7.58 -8.59; O 0.56 7.66 9.28; Si -0.34 -8.52 8.53; O 0.86 -7.73 9.24; O 1.41 4.43 11.18; Si 0.96 -7.64 -9.45; O 3.39 -7.08 9.43; Co 1.89 7.77 -9.48; Co 5.36 -8.58 -7.32; Si -4.69 7.63 -8.79; Co -2.48 7.84 -9.48; O 1.45 6.41 -10.88; Si 2.12 -7.66 10.26; O -3.68 5.50 -11.18; O -2.94 -6.24 -11.02; O 1.24 -6.98 -10.99; Si 1.71 8.04 10.33; Si 5.43 -7.48 -9.84; O -5.64 8.19 9.59; O -1.94 8.52 11.02; O 5.37 -8.68 -11.08"}, "notes_on_the_results": {"doubts": ["r²SCAN gives CoSi moments here that are probably that functional's error, and which have moved its values at such interfaces by up to about 30%. So the other methods are the better guide.", "In r²SCAN, PBEsol and RPBE, at the interface, the cell without the guest is magnetic, which may be an artefact."]}, "run_times": ["relaxations with the learned potential PET-MAD, which propose the guest's sites, 3 runs (128 to 281 atoms): 67 to 2,284 s each on 16 vCPUs (AMD EPYC, Intel Xeon).", "r²SCAN relaxation, 3 runs (128 atoms): 108 to 484 s each on 8 vCPUs (AMD EPYC, Intel Xeon).", "r²SCAN single point, with a search for lower electronic states, in the DFT code, 5 runs (128 to 281 atoms): 32 to 675 s each on one H200.", "r²SCAN single point, with a search for lower electronic states, in the DFT code (128 atoms): 1,744 s on 16 vCPUs (Intel Xeon).", "PBEsol stresses of the perfect crystal, for its lattice, in the DFT code (8 atoms): 11 s on 16 vCPUs (AMD EPYC).", "PBEsol single point, with a search for lower electronic states, in the DFT code (128 atoms): 533 s on 16 vCPUs (Intel Xeon 6975P-C).", "PBEsol single point, with a search for lower electronic states, in the DFT code, 2 runs (128 to 281 atoms): 22 to 103 s each on one H200.", "RPBE stresses of the perfect crystal, for its lattice, in the DFT code (8 atoms): 11 s on 16 vCPUs (AMD EPYC).", "RPBE single point, with a search for lower electronic states, in the DFT code (128 atoms): 841 s on 16 vCPUs (Intel Xeon 6975P-C).", "RPBE single point, with a search for lower electronic states, in the DFT code, 4 runs (128 to 281 atoms): 27 to 101 s each on one H100.", "r²SCAN relaxation, 3 runs (281 atoms): 24 to 123 s each on one H200.", "r²SCAN relaxation, 14 runs (281 atoms): 401 to 1,878 s each on 16 vCPUs (AMD EPYC, AMD EPYC 9755, Intel Xeon, Intel Xeon 6975P-C).", "r²SCAN relaxation, in which at least one calculation stopped for want of memory: 3,009 s on 16 vCPUs (AMD EPYC).", "r²SCAN single point, with a search for lower electronic states, in the DFT code, 21 runs (128 to 432 atoms): 65 to 1,107 s each on one H100.", "r²SCAN relaxation, 17 runs (281 to 432 atoms): 37 to 194 s each on one H100.", "PBEsol single point, with a search for lower electronic states, in the DFT code, 4 runs (281 atoms): 57 to 116 s each on one H100.", "RPBE single point, with a search for lower electronic states, in the DFT code, 2 runs (281 atoms): 36 to 115 s each on one H200."]}